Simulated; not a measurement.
{"formula": "Mg2PdCu2", "space_group": "R-3m", "property": "Bader charges", "method": {"name": "r²SCAN, with Bader's analysis of the density", "program": "our DFT code", "known_error": "In our tests on over 100 crystals, our DFT code's and VASP's mean charges of an element differed by 0.01 e in the median, and by about 0.3 e at most, in perchlorates, where our DFT code's match a calculation with all the electrons."}, "notes": ["A Bader charge is not an oxidation state: in a salt it's usually smaller, and in an alloy it also counts how the atoms share the space.", "Our own script averages the atoms' charges, and gives any maximum of the density on a bond between two like atoms of a non-metal or metalloid to those atoms.", "Electrons between the atoms, as in an electride, count as an atom's unless the density has a maximum there."], "values": {"mean_charges_e": {"Mg": 1.56, "Pd": -1.7, "Cu": -0.71}, "mean_basin_volumes_Å3": {"Mg": 5.7, "Pd": 25.6, "Cu": 18.2}}, "structure": {"cell": {"a": 4.285, "c": 13.846}, "sites": [["Mg", "6c", 0, 0, 0.3977], ["Pd", "3a", 0, 0, 0], ["Cu", "6c", 0, 0, 0.1905]], "relaxed_in": "r²SCAN", "starting_structure": "a calculated one from the Alexandria database"}, "ground_state": {"method": "r²SCAN", "program": "our DFT code", "energy_above_hull_meV_per_atom": 105, "magnetic_order": "none"}, "run_times": {"this_property": ["Our DFT code, r²SCAN single point with Bader charges (5 atoms, 1,600 k-points): 19 s on 4 vCPUs (Intel Xeon)."]}}